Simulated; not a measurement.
{"formula": "Ti4Ta2Nb5", "space_group": "P-1", "property": "orbital make-up of the electronic states", "method": {"name": "r²SCAN, with Löwdin's projections of the states", "program": "our DFT code", "known_error": "In our tests on 61 crystals, our DFT code and VASP agreed within 0.05 eV on a centre and 1 point on a share nine times in ten, but another choice of orbitals often changes a share by 10 to 60% of itself, and typically moves a centre by 0.1 eV, or by 0.3 for an early metal's d and 0.7 for a metal's p."}, "notes": ["Our DFT code projects the states on free atoms' orbitals, made orthogonal by Löwdin's method, and our own script averages over energy, so counts and shares are approximate.", "A shell's centre is the mean energy of the middle 80% of its filled states, over all its element's atoms, and its marks are the means around their 10% and 90% points. Its count includes its share of the bonds, so a formally empty shell has one too.", "Energies are from the Fermi level, and states are counted down to −17 eV. A shell may have gaps between its marks, so its centre is a mean and needn't be a level. Weight in a distant band can pull a mark far out, and the centre too.", "Densities of states are of both spins, and are converged to about 5%, except beside narrow peaks and in dips. Those at the Fermi level are averaged over about 0.1 eV, so beside a steep edge they take in its tail.", "The rest of the states lies in shells that aren't named, such as most elements' outer s, or in no orbital, as between the atoms. Most metals' empty p shells aren't projected on, so their neighbours' counts and shares take in part of that weight.", "These states are calculated without spin–orbit coupling, which would split Ta 5d."], "caution": "The crystal's structure or ground state is in some doubt; see the notes after the results.", "values": {"filled_shells": {"Ti 3d": {"electrons_per_atom": 2.8, "centre_eV": -1.21, "lower_mark_eV": -2.9, "upper_mark_eV": -0.2}, "Ta 5d": {"electrons_per_atom": 4.1, "centre_eV": -1.67, "lower_mark_eV": -3.3, "upper_mark_eV": -0.4}, "Nb 4d": {"electrons_per_atom": 4.4, "centre_eV": -1.62, "lower_mark_eV": -3.2, "upper_mark_eV": -0.4}}, "states_at_the_fermi_level_per_eV_per_atom": 1.46, "mean_states_per_eV_per_atom_in_ranges_from_the_fermi_level": {"−1.5 to 0 eV": 1.55, "−0.3 to 0 eV": 1.48, "0 to 0.3 eV": 1.42, "0 to 1.5 eV": 0.87}, "shares_at_the_fermi_level_percent": {"Ti 3d": 39, "Nb 4d": 34, "Ta 5d": 12, "the rest": 15}, "states_at_the_fermi_level_per_eV_per_atom_of_its_element": {"Ti 3d": 1.56, "Ta 5d": 0.97, "Nb 4d": 1.1}}, "structure": {"cell": {"a": 2.821, "b": 7.182, "c": 9.747, "alpha": 92.26, "beta": 95.15, "gamma": 97.37}, "sites": [["Ti", "2i", 0.0924, 0.8131, 0.4562], ["Ti", "2i", 0.1998, 0.634, 0.9057], ["Ta", "2i", 0.3126, 0.4544, 0.3617], ["Nb", "1a", 0, 0, 0], ["Nb", "2i", 0.363, 0.2698, 0.8194], ["Nb", "2i", 0.4498, 0.09, 0.2735]], "relaxed_in": "r²SCAN", "starting_structure": "a calculated one from the Alexandria database"}, "ground_state": {"method": "r²SCAN", "program": "our DFT code", "energy_above_hull_meV_per_atom": 42, "magnetic_order": "ferromagnetic", "kind_of_order_is_decided_in_this_method": false}, "notes_on_the_results": {"notes": ["Within 1.5 eV of the Fermi level the density of states, per eV and atom and averaged over about 0.1 eV, is highest (1.73) at −1.15 eV. It stays above half of that from −1.53 to +0.68 eV, which reaches beyond those 1.5 eV. Within 1.5 eV of the Fermi level it is lowest (0.43) at +1.25 eV.", "The remaining notes are on the crystal's structure and ground state.", "The magnetic order is undecided, since the lowest states are too close to rank with confidence. DFT often gives a metal weak moments that the real one lacks, so this one's may not be real."]}, "run_times": {"this_property": ["Our DFT code, r²SCAN single point with density of states (11 atoms, 260 k-points, 1,449-point k-mesh for the density of states, spin-polarised): 3.1 min on 16 vCPUs (AMD EPYC)."]}}